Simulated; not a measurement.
{"formula": "Ba2CaV2O8", "space_group": "R-3m", "property": "refractive index and optical absorption", "method": {"name": "r²SCAN by independent particles, moved to HSE06's gap, without excitons, local fields, phonons or spin–orbit coupling", "program": "dft", "known_error": "In our tests on 54 crystals with direct gaps over 1.2 eV, it missed the refractive index measured below the gap by 3% on average, while Abbe numbers were about a quarter too high, and absorption near the edge was often only half the measured."}, "notes": ["The onsets share the error of HSE06's gap. In our tests on 35 oxides of early transition metals to which it gave over 4 eV, HSE06's gap was always wider than the measured one, mostly an edge of absorption, by 1.0 eV on average.", "Coordinates of k are in the reciprocal axes of the conventional cell.", "The remaining notes are on the crystal's structure and ground state.", "In our tests on thirteen oxides of pentavalent V, the gap in r²SCAN was from 13% narrower than the measured one to 30% wider, and more often wider."], "structure": {"cell": {"a": 5.711, "c": 20.779}, "sites": [["Ba", "6c", 0, 0, 0.2014], ["Ca", "3a", 0, 0, 0], ["V", "6c", 0, 0, 0.4006], ["O", "6c", 0, 0, 0.3203], ["O", "18h", 0.1685, 0.8315, 0.0939]], "relaxed_in": "r²SCAN", "starting_structure": "a calculated one from the Open Quantum Materials Database"}, "values": {"refractive_index_at_long_wavelengths": 1.96, "electronic_permittivity": 3.85, "refractive_index_at_589_nm": 2.0, "refractive_index_at_589_nm_by_polarisation": {"across c": 1.99, "along c": 2.03}, "birefringence_at_long_wavelengths": 0.04, "birefringence_at_589_nm": 0.042, "abbe_number": 33, "onset_of_direct_absorption_at_1_per_μm_eV": 5.55, "onset_above_band_gap_eV": 0.15, "onset_of_direct_absorption_at_10_per_μm_eV": 5.7, "direct_absorption_at_589_nm_per_μm": 0, "efficiency_of_an_ideal_solar_cell_0.5_μm_thick_by_direct_absorption_percent": 0.0}, "ground_state": {"method": "r²SCAN", "program": "dft", "energy_above_hull_meV_per_atom": 54, "magnetic_order": "none"}, "notes_on_the_results": {"notes": ["Every transition is moved up by 1.21 eV, which makes the least direct gap 5.55 eV, as in HSE06. The band gap in HSE06 is 5.39 eV, and without phonons nothing is absorbed between the two.", "The transition across r²SCAN's least direct gap, at a point near k = (0.37, 0, 0.99), is weak: its Kane energy 2|p|²/m is 0.22 eV, as a mean over polarisations (0.33 across c and 0.00 along c). The first transition at that point whose mean Kane energy is 1 eV or more lies 2.06 eV higher.", "Some polarisation reaches 1 per μm at 5.55 eV, and at 5.64 eV all of them do, a spread of 0.09 eV. By axis, it is first reached at 5.55 eV across c and 5.64 eV along c.", "Up to 13 eV, the mean ε₂, smoothed by 0.1 eV, has peaks of 7.1 at 6.0 eV, 5.4 at 7.7 eV and 6.7 at 8.7 eV."]}, "run_times": {"this_property": ["HSE06 single point with band energies (13 atoms, 36 k-points, bands at 3 k-points): 15 s on 16 vCPUs (AMD EPYC).", "r²SCAN single point with independent-particle optics (13 atoms, 108 k-points, 119 bands, k·p interpolation between the k-points): 40 s on 4 vCPUs (AMD EPYC).", "r²SCAN single point with independent-particle optics (13 atoms, 108 k-points, 1 k-point for the optics, 49 empty bands): 13 s on 4 vCPUs (AMD EPYC).", "Together these used 7.5 vCPU-minutes."]}}